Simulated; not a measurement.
{"formula": "AgSO3F", "space_group": "P2_1", "property": "point defect", "of": {"defect": "interstitial H"}, "method": {"name": "r²SCAN supercell at one k-point, searched from several starting structures in PBEsol, corrected for its size, and set against HSE06's band edges", "program": "VASP 6.6.1, with our DFT code for the band edges and the permittivity, and pydefect 0.10.1 for the correction", "known_error": "This sort of defect wasn't checked systematically, but donors' levels deeper than 0.1 eV were 0.4 eV from measured ones on average, and anion vacancies' 0.6 eV; formation energies were 0.5 eV off for Schottky and Frenkel pairs, nearly all in halides, and a like calculation of neutral oxygen vacancies was 0.8 eV off."}, "notes": ["Charges from +1 to −3 were calculated, in a supercell of 72 atoms whose images lie 9.7 Å apart. There, at one mean-value k-point, away from Γ, VASP relaxed 19 defect structures with PBEsol, and then, with r²SCAN, the best at each charge that the defect held. A relaxation stops, often at its first step in the second functional, once it is predicted to gain under 4 meV more in the first or 8 meV in the second, and that gain is counted. One that runs out of steps may have up to 50 meV left. The size correction (after Kumagai and Oba) uses a static permittivity of 5.6 to 6.3 by axis.", "Only its likeliest places were calculated, so a lower one may have been missed. Only the nearest neighbours are listed, so longer bonds may be left out.", "The remaining notes are on the crystal's structure and ground state.", "r²SCAN puts Cu's and Ag's filled d levels too high, so such a compound's gap is typically 0.8 to 1.5 eV too narrow, and can close."], "caution": "Some of these results are doubtful; see the notes after them.", "values": {"stable_charges": null, "transition_levels": null, "formation_energy_with_fermi_level_at_valence_band_top_eV": null, "formation_energy_with_fermi_level_in_mid_gap_eV": null}, "structure": {"cell": {"a": 5.402, "b": 8.205, "c": 7.57, "beta": 94.94}, "sites": [["Ag", "2a", 0.2074, 0, 0.1942], ["Ag", "2a", 0.2076, 0.5253, 0.2227], ["S", "2a", 0.2742, 0.2844, 0.6511], ["S", "2a", 0.3231, 0.7619, 0.8228], ["O", "2a", 0.0593, 0.2676, 0.7523], ["O", "2a", 0.2156, 0.6151, 0.8896], ["O", "2a", 0.2201, 0.9144, 0.8791], ["O", "2a", 0.2632, 0.4164, 0.5261], ["O", "2a", 0.4067, 0.2599, 0.1705], ["O", "2a", 0.488, 0.7646, 0.2457], ["F", "2a", 0.2396, 0.7582, 0.6177], ["F", "2a", 0.2587, 0.1233, 0.5315]], "relaxed_in": "r²SCAN", "starting_structure": "a calculated one from the Materials Project"}, "ground_state": {"method": "r²SCAN", "program": "our DFT code", "energy_above_hull_meV_per_atom": 0, "magnetic_order": "none"}, "notes_on_the_results": {"notes": ["The band edges are HSE06's, by our DFT code, 4.4 eV apart. Aligned by the mean electrostatic potential, HSE06's valence-band top lies 0.96 eV below r²SCAN's, and its conduction-band bottom 0.57 eV above r²SCAN's, whose gap is 2.86 eV with the supercell's settings. Unless it is said below, a deep level stays put while those edges move, so its depth changes by that edge's shift.", "The defect's levels aren't settled, since at a charge of 0, −1, −2 and −3 the whole cell rearranged. Started from the same rearrangement, the perfect supercell gains nothing that matters in PBEsol, so the rearrangement is the defect's own, and reaches too far for this cell.", "The study goes on without counting those runs of the defect, so none of the numbers below is settled. That leaves no calculated state at a charge of −2 and −3, though one there may be stable. It may lie far lower, so any formation energy below may be far too high, and any charge beyond those that were calculated is a guess. As the Fermi level rises through the gap, the defect's charge goes from +1 to −1. (+1/−1) lies 2.28 eV above the valence-band top and 2.11 eV below the conduction-band bottom. It takes more than one electron at once (negative U), and there the charge 0 lies 1.00 eV higher with its electron self-trapped (and its self-interaction taken out). A missing state could only deepen the donor level.", "At a charge of +1, it has 1 O at 1.05 Å. At a charge of −1, it has 1 S at 1.35 Å, and one F atom has moved 1.3 Å away from it.", "Formation energy, not settled: 1.66 eV with the Fermi level in mid-gap (−0.54 eV at the valence-band top and −0.37 eV at the conduction-band bottom), under the conditions of growth that favour the defect most, with a chemical potential, counted from the element at 0 K, of −0.84 eV for H, in equilibrium with solid Ag₂S from the Materials Project, solid Ag₃SO₄ from our own calculations, solid (H₃O)(HF)F from the Materials Project and solid (H₃O)SO₃F from the Materials Project. Steam and other gaseous compounds are counted only as solids at 0 K, so in a crystal that hydrogen reduces easily the true energy is higher. Where the energy is below zero, the defect would form until it had moved the Fermi level. From H₂ gas at 1000 K and 1 bar, whatever else that would form, H⁺ costs −0.67 eV with the Fermi level at the valence-band top.", "At a charge of 0, −1, −2 and −3 at least one starting structure didn't settle, or rearranged the whole cell, and is left out.", "These further numbers aren't settled. States at a charge of 0, −1, −2 and −3 aren't counted, since the whole cell rearranged. If they are counted, then by r²SCAN's own states, at +1, 0, −1, −2 and −3, without the trapped one, (−1/−3) lies 0.34 eV below the conduction-band bottom, the uncounted state at a charge of 0 misses being stable by 0.85 eV, the uncounted state at a charge of −1 misses being stable by 0.47 eV and the uncounted state at a charge of −2 misses being stable by 0.15 eV. The distortion that traps the electron costs 1.41 eV, so that its light would peak at 1.87 eV."]}, "run_times": {"this_property": ["Our DFT code, r²SCAN single point (24 atoms, 36 k-points): 24 s on 4 vCPUs (Intel Xeon 6975P-C).", "Our DFT code, HSE06 single point with band energies (24 atoms, 36 k-points, bands at 1 k-point): 2.5 min on 16 vCPUs (AMD EPYC).", "Our DFT code, r²SCAN single point with band energies (24 atoms, 60 k-points, bands at 4 k-points): 18 s on 4 vCPUs (AMD EPYC 9R45).", "Our DFT code, r²SCAN DFPT Γ-point phonons, permittivity and Born charges with their ground state (24 atoms, 36 k-points, further k-points of its own for the field's response): 7 s on one H100 GPU.", "pydefect, finite-size charge corrections, 28 runs: 2 to 5 s each on 4 vCPUs, summing to 80 s.", "Its runs, timed or not, include those on the perfect crystal, and any on an element, but not those behind its hull of competing phases."]}}